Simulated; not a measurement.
{"formula": "Ba2ZnSi2O7", "space_group": "C2/c", "property": "orbital make-up of the electronic states", "method": {"name": "r²SCAN, with Löwdin's projections of the states", "program": "our DFT code", "known_error": "In our tests on 61 crystals, our DFT code and VASP agreed within 0.05 eV on a centre and 1 point on a share nine times in ten, but another choice of orbitals often changes a share by 10 to 60% of itself, and typically moves a centre by 0.1 eV, or by 0.3 for an early metal's d and 0.7 for a metal's p."}, "notes": ["Our DFT code projects the states on free atoms' orbitals, made orthogonal by Löwdin's method, and our own script averages over energy, so counts and shares are approximate.", "A shell's centre is the mean energy of the middle 80% of its filled states, over all its element's atoms, and its marks are the means around their 10% and 90% points. Its count includes its share of the bonds, so a formally empty shell has one too.", "What a shell has below the lowest energy that is counted, as in the 2s bands of N, O and F, is left out, so its count can be short.", "In our tests against measurement (in arXiv:1505.05245 and arXiv:2007.11150), r²SCAN put the d states of Zn and Cd 1.6 to 3.2 eV too high.", "Energies are from the valence-band top, and states are counted down to −12 eV, or −17 for Ba 5p and Zn 3d. A shell may have gaps between its marks, so its centre is a mean and needn't be a level. Weight in a distant band can pull a mark far out, and the centre too.", "The shares of the highest filled and the lowest empty state are means over any states that are degenerate with them. Those within 0.3 eV can differ, since a flatter band nearby can outweigh that state.", "The empty d shell of Ba is projected on for the shares, and not for the counts.", "The d shell of Ba is wide enough to take in part of the neighbours' states, so its weight in the filled states can be too high.", "These states are calculated without spin–orbit coupling, which would split Ba 5p.", "The remaining notes are on the crystal's structure and ground state.", "The gap in r²SCAN is typically 20 to 30% too narrow, by our tests."], "caution": "Some of these results are doubtful; see the notes after them.", "structure": {"cell": {"a": 8.44, "b": 10.74, "c": 8.447, "beta": 111.06}, "sites": [["Ba", "8f", 0.2263, 0.0424, 0.4737], ["Zn", "4e", 0, 0.7416, 0.25], ["Si", "8f", 0.1141, 0.2817, 0.1371], ["O", "4e", 0, 0.3333, 0.25], ["O", "8f", 0.0285, 0.3524, 0.9555], ["O", "8f", 0.1093, 0.1323, 0.1322], ["O", "8f", 0.199, 0.1573, 0.7649]], "relaxed_in": "r²SCAN", "starting_structure": "a measured one from the Crystallography Open Database"}, "values": {"filled_shells": {"Ba 5p": {"electrons_per_atom": 5.9, "centre_eV": -10.28, "lower_mark_eV": -10.4, "upper_mark_eV": -9.4}, "Zn 3d": {"electrons_per_atom": 9.9, "centre_eV": -3.75, "lower_mark_eV": -4.8, "upper_mark_eV": -1.3}, "Si 3p": {"electrons_per_atom": 0.9, "centre_eV": -3.83, "lower_mark_eV": -6.6, "upper_mark_eV": -1.6}, "O 2p": {"electrons_per_atom": 5.3, "centre_eV": -2.23, "lower_mark_eV": -5.3, "upper_mark_eV": -0.5}}, "shares_within_0.3_eV_of_the_valence_band_top_percent": {"O 2p": 86, "Zn 3d": 10, "Ba 5d": 2, "the rest": 3}, "shares_within_0.3_eV_of_the_conduction_band_bottom_percent": {"O 2p": 5, "Ba 5d": 4, "the rest": 91}, "shares_of_the_highest_filled_state_percent": {"O 2p": 87, "Zn 3d": 11, "Ba 5d": 1, "the rest": 2}, "shares_of_the_lowest_empty_state_percent": {"O 2p": 3, "Ba 5d": 3, "the rest": 94}}, "ground_state": {"method": "r²SCAN", "program": "our DFT code", "energy_above_hull_meV_per_atom": 0, "magnetic_order": "none"}, "notes_on_the_results": {"notes": ["The highest energy at which Ba 5p holds most of the states is −10.04 eV, and the next band begins 2.40 eV above that.", "The rest of the states lies in shells that aren't named, such as most elements' outer s, or in no orbital, as between the atoms. At the conduction-band bottom it is so large that the named shells are a poor description. Most metals' empty p shells aren't projected on, so their neighbours' counts and shares take in part of that weight."]}, "run_times": {"this_property": ["Our DFT code, r²SCAN single point with density of states, 2 runs (24 atoms, 4×4×4 k-mesh, 567-point k-mesh for the density of states): 33 to 50 s each on 16 vCPUs (AMD EPYC).", "Of these, the runs added for the analysis of the shells used 8.8 vCPU-minutes.", "Of these, the runs added for the analysis of the band edges used 13 vCPU-minutes."]}}